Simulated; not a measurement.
{"formula": "BaSrSn2Sb", "space_group": "Imm2", "property": "electric field gradients and quadrupole couplings", "method": {"name": "r²SCAN+rVV10", "program": "dft", "known_error": "In our tests on 74 crystals, 83 quadrupole couplings of various elements lay typically 10% from the measured ones, and within 25% four times in five, though small ones can be far off."}, "notes": ["The gradients are for atoms at rest. Vzz is the tensor's principal value of largest size. A coupling is the size of eQVzz/h, for the isotope's tabulated quadrupole moment Q (Stone, IAEA, INDC(NDS)-0833, 2021). A site's number counts its element's sites in the structure's order.", "Spin–orbit coupling is left out, which can move the gradients at and beside Sn and Sb. In our tests it moved some heavy elements' by next to nothing, and Bi's in Bi₂Se₃ by over half."], "caution": "Some of these results are doubtful; see the notes after them.", "values": {"sites": {"Ba": {"Vzz_1e21_V_per_m2": 6.03, "asymmetry": 0.27, "isotope": "137Ba", "quadrupole_coupling_size_MHz": 34.4, "highest_NQR_line_MHz": 17.4}, "Sr": {"Vzz_1e21_V_per_m2": 4.54, "asymmetry": 0.35, "isotope": "87Sr", "quadrupole_coupling_size_MHz": 33.5, "highest_NQR_line_MHz": 5.53}, "Sn1": {"Vzz_1e21_V_per_m2": -9.94, "asymmetry": 0.47}, "Sn2": {"Vzz_1e21_V_per_m2": -16.0, "asymmetry": 0.07}, "Sb": {"Vzz_1e21_V_per_m2": 34.0, "asymmetry": 0.44, "Vzz_axis": "along c (towards a neighbouring Sn)", "isotope": "121Sb", "quadrupole_coupling_size_MHz": 447, "highest_NQR_line_MHz": 129}}}, "structure": {"cell": {"a": 4.618, "b": 4.963, "c": 15.655}, "sites": [["Ba", "2a", 0, 0, 0], ["Sr", "2b", 0, 0.5, 0.2389], ["Sn", "2a", 0, 0, 0.4048], ["Sn", "2b", 0, 0.5, 0.7962], ["Sb", "2a", 0, 0, 0.5846]], "relaxed_in": "r²SCAN+rVV10", "starting_structure": "a calculated one from the Alexandria database"}, "ground_state": {"method": "r²SCAN+rVV10", "program": "dft", "energy_above_hull_meV_per_atom": 106, "magnetic_order": "none"}, "notes_on_the_results": {"notes": ["By Löwdin's projections, Sb's p orbital along the axis of Vzz holds 0.99 electrons, and the two across it 1.37 each on average. These counts move charge from anions to cations, so they compare only between sites with like neighbours, and to about 0.03 electron. In our tests such counts followed large changes of a gradient, but not always those of about 10%.", "At Ba, Sr, Sn1 and Sn2, a coarser mesh of k-points may change the gradient by up to a quarter, or by 0.04 × 10²¹ V/m² where it is small."]}, "run_times": {"this_property": ["r²SCAN+rVV10 single point with electric field gradients, 2 runs (5 atoms): 16 s (1,125 k-points) and 26 s (2,304 k-points) on 16 vCPUs (AMD EPYC).", "r²SCAN+rVV10 single point (5 atoms, 480 k-points): 44 s on 4 vCPUs (Intel Xeon).", "Together these used 14 vCPU-minutes."]}}